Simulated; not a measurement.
{"material": "anatase TiO₂ with 1 V for Ti and 1 N for O in 8 formula units, in the lowest arrangement found, stress-free", "wanted": "its permittivity, soft modes and gap, as a capacitor's dielectric", "series": ["anatase TiO₂ with 1 M for Ti and 1 N for O in 8 formula units, in the lowest arrangement found, stress-free: M changes", "anatase TiO₂ with n times 1 V for Ti and 1 N for O, in the lowest arrangement found, stress-free: the share changes"], "method": "Plane-wave PAW DFT in VASP 6.6.1 (a patched build, r10), at 0 K and without spin, in a neutral periodic cell, Ti₇VO₁₅N. It has a cutoff of 600 eV, mostly the GW potentials, a correction for Pulay stress, and 8 k-points, moved a quarter of a step off Γ. The learned potential PET-MAD relaxed all 5 distinct arrangements of the added and missing atoms. It then searched for distortions from 184 shaken starts, and PBEsol relaxed its lowest 2 minima and went on from the lowest. The arrangements had two searches, of which the second and longer favoured symmetric ones, and replaced the first only if PBEsol put it 3 meV per formula unit lower. Each functional relaxed the atoms and the lattice itself, and went on downhill wherever a vibration at Γ was unstable, alone or with a strain, whose stiffness was taken from the learned potential. So only distortions with this cell's period were tried. Force constants are by central differences: along all 69 directions in PBEsol, and along the soft and polar ones (14 in r²SCAN+rVV10 and 16 in the LDA) in the others, with PBEsol's between the rest. Optical permittivities and Born charges are by perturbation theory, which VASP doesn't have for meta-GGAs. So each permittivity that is labelled r²SCAN+rVV10 has that functional's structure and forces, but PBEsol's optical part and Born charges on that structure. For fields of 1 MV/cm, the atoms are relaxed at fixed strain under the field's forces on their zero-field Born charges, with the symmetry that the field leaves. Gaps are on a finer mesh through Γ. A hybrid's is for the r²SCAN+rVV10 structure, as PBEsol's gap there plus the hybrid's change from it on a coarse mesh. The dielectric-dependent hybrid is PBE0 with its share of exact exchange set to 1 over PBEsol's mean optical permittivity there.", "definitions": "Permittivities are relative and at fixed strain, for one domain with classical ions at 0 K, and have no part from moving walls, hopping defects or carriers. a, b and c are the conventional axes of the ideal anatase structure, as this cell deforms them. Where it shears them, values along a, b and c are along the three perpendicular directions that lie nearest to them. A mean is a third of the trace. A numerical range is for every force constant being 0.1 eV/Å² stiffer or softer, and a permittivity is given as over a value where a direction that carries a dipole is too flat to resolve. The permittivity between two fields is the change in electric displacement over the change in field, each applied to the relaxed cell. An axis's soft mode is the lowest transverse vibration that gives at least a tenth of the ions' permittivity along it, or else the one that gives most. Where several give about a tenth, a slight change in the forces can change which that is. A negative frequency is an imaginary one. A polar distortion is one that allows a polarisation which the ions on their ideal sites wouldn't, and may be only a dopant's off-centring. Shifts are from the nearest ideal sites, less the anions' mean shift. Their polarisation has no part from the electrons, and includes that of the atoms that move around a dopant or vacancy, which isn't ferroelectricity. Space groups hold within 0.012 Å, and coordinations are Hoppe's effective ones. A cell's framework is the bonds of the cations on Ti's sites, up to 1.3 times each one's mean length. The cell counts as its phase while it keeps most of the ideal framework's bonds, gains few others, and keeps roughly its shape, so it may be tilted, distorted, or rebuilt around a dopant.", "known_errors": ["Against measurements, where the first method is judged by marks that were set beforehand. In these checks alone, a cell with any polar distortion counts as having a 1/ε of 0, since none of the measured crystals is ferroelectric.", "1/ε of rutile, anatase, SnO₂ and GeO₂ at room temperature, in r²SCAN+rVV10, PBEsol and the LDA: 7 values are off by a mean 27%, 31% and 21%, or with signs −23%, −31% and −19% (mark 20%). That misses.", "1/ε of rutile, titanates and BaZrO₃ under 50 K, in r²SCAN+rVV10, PBEsol and the LDA: 6 values are off by a mean 32%, 49% and 31%, or with signs −27%, −49% and −2.7% (mark 20%). That misses.", "1/ε between undoped oxides or their axes, in r²SCAN+rVV10, PBEsol and the LDA: 20 changes are off by 23%, 24% and 26% of their mean size (mark 50%); the sign is right in 20, 20 and 20 of 20 (mark 80%). That passes. Scored again afterwards, with each polar cell's own permittivity: 20 changes are off by 24%, 26% and 26% of their mean size; the sign is right in 20, 19 and 20 of 20.", "1/ε with doping or alloying, in rutile, perovskites and MgO, where Al in rutile has only a sign, in r²SCAN+rVV10, PBEsol and the LDA: 7 changes are off by 132%, 122% and 136% of their mean size (mark 50%); the sign is right in 8, 5 and 7 of 10 (mark 80%). That misses. Scored again afterwards, with each polar cell's own permittivity: 7 changes are off by 62%, 72% and 63% of their mean size; the sign is right in 8, 6 and 7 of 10.", "SrTiO₃'s permittivity between ±1 MV/cm at room temperature, from a fit that is probably extrapolated, and which of two directions in rutile a field lowers more, in r²SCAN+rVV10, PBEsol and the LDA: 1 value is off by 39%, 54% and 17%, or with signs 39%, 54% and 17% (mark 30%); the sign is right in 1, 1 and 1 of 1 (mark 100%). That misses.", "Undoped oxides' soft modes at room temperature, in r²SCAN+rVV10, PBEsol and the LDA: 11 values are off by a mean 17%, 27% and 15%, or with signs −14%, −27% and −9% (mark 15%). That misses.", "Undoped oxides' lattice constants at room temperature, in r²SCAN+rVV10, PBEsol and the LDA: 12 values are off by a mean 0.2%, 0.3% and 1.2%, or with signs −0.2%, −0.3% and −1.2% (mark 0.5%). That passes.", "Undoped oxides' optical permittivity, which for the first method is PBEsol's on its structure, in r²SCAN+rVV10, PBEsol and the LDA: 7 values are off by a mean 15%, 16% and 15%, or with signs 15%, 16% and 15% (mark 10%). That misses.", "Undoped oxides' gaps, mostly optical ones, in HSE06, the dielectric-dependent hybrid, r²SCAN+rVV10, PBEsol and the LDA: 18 values are off by a mean 8%, 6%, 29%, 42% and 40%, or with signs −2.6%, 3.0%, −29%, −42% and −40% (mark 10%); 11 changes are off by 38%, 20%, 38%, 48% and 43% of their mean size (mark 50%); the sign is right in 10, 11, 10, 9 and 10 of 11 (mark 80%). That passes.", "A ferroelectric cell's permittivity is that of one frozen domain. So a dopant or strain that makes it more polar can lower it here, and yet raise it at room temperature, by bringing the Curie point nearer. No such permittivity has a check against measurements.", "A finer k-mesh moved a soft mode's force constant by up to 0.1 eV/Å² in rutile, anatase and SrTiO₃, which is about 3% of a permittivity of 100, and 30% of one of 1,000. Equivalent axes can differ by as much. Four cases were repeated whole on finer meshes, which moved their gaps by under 1%.", "In the first 63 repeats in Quantum ESPRESSO, with other potentials, PBEsol's 1/ε differed by a median 3%. Soft crystals differed more: KTaO₃'s permittivity was about 330 here and 2,500 there, and BaO's 109 and 75.", "A doped cell is one arrangement, and not an average over them. So the arrangement, and the cell's shape, can decide the sign of a change, and of a trend with the share.", "The learned potential slightly favours polar forms. Of the first 135 cells that were searched again from another seed, two ended lower, by 1 and 4 meV per formula unit. "], "static_permittivity_along_a_b_c": {"r²SCAN+rVV10": [53.8, 52.3, 28.9], "PBEsol": [60.6, 56.5, 30.8], "LDA": [48.8, 49.9, 29.0]}, "mean_static_permittivity": {"r²SCAN+rVV10": 45.0, "PBEsol": 49.3, "LDA": 42.6}, "principal_static_permittivities": {"r²SCAN+rVV10": [27.3, 52.3, 55.4], "PBEsol": [29.0, 56.5, 62.4], "LDA": [27.4, 49.9, 50.4]}, "optical_permittivity_along_a_b_c": {"PBEsol on the r²SCAN+rVV10 structure": [7.0, 7.18, 6.59], "PBEsol": [7.01, 7.2, 6.6], "LDA": [7.16, 7.28, 6.65]}, "along a (the most polarisable axis in PBEsol)": {"static_permittivity's_numerical_range": {"r²SCAN+rVV10": [52.7, 55.1], "PBEsol": [59.1, 62.4], "LDA": [48.0, 49.7]}, "permittivity_between_fields_of_±1_MV_per_cm": {"r²SCAN+rVV10": 53.3, "PBEsol": 59.3, "LDA": 48.4}, "polarisation_gained_in_each_field_uC_per_cm2": {"r²SCAN+rVV10": [4.72, 4.53], "PBEsol": [5.27, 5.06], "LDA": [4.25, 4.14]}, "energy_stored_in_each_field_J_per_cm3": {"r²SCAN+rVV10": [2.36, 2.23], "PBEsol": [2.61, 2.47], "LDA": [2.12, 2.05]}}, "soft_mode_along_a_b_c_per_cm": {"r²SCAN+rVV10": [173, 259, 295], "PBEsol": [162, 246, 285], "LDA": [195, 256, 301]}, "its_share_of_the_ions'_permittivity": {"r²SCAN+rVV10": [0.15, 0.75, 0.29], "PBEsol": [0.12, 0.75, 0.34], "LDA": [0.15, 0.69, 0.3]}, "the_cell's_lowest_and_highest_optical_vibration_per_cm": {"PBEsol": [70, 985]}, "gap_eV": {"r²SCAN+rVV10": 1.97, "PBEsol": 1.61, "LDA": 1.54, "HSE06": 3.02, "dielectric-dependent hybrid": 2.85}, "dielectric-dependent_hybrid's_share_of_exact_exchange": 0.144, "space_group": {"r²SCAN+rVV10": "Cm, whose arrangement is itself polar", "PBEsol": "Cm, whose arrangement is itself polar", "LDA": "Cm, whose arrangement is itself polar"}, "a_b_c_A": {"r²SCAN+rVV10": [3.82, 3.756, 9.422], "PBEsol": [3.819, 3.749, 9.44], "LDA": [3.786, 3.722, 9.35]}, "angles_deg": {"r²SCAN+rVV10": [90.0, 89.6, 90.0], "PBEsol": [90.0, 89.7, 90.0], "LDA": [90.0, 89.6, 90.0]}, "volume_per_formula_unit_A3": {"r²SCAN+rVV10": 33.8, "PBEsol": 33.8, "LDA": 32.94}, "mean_polar_shift_of_Ti_along_a_b_c_A": {"r²SCAN+rVV10": [0.002, 0.0, 0.007], "PBEsol": [0.001, 0.0, 0.004], "LDA": [0.003, 0.0, 0.002]}, "polarisation_of_the_ions'_shifts_by_formal_charges_uC_per_cm2": {"r²SCAN+rVV10": 9.2, "PBEsol": 8.7, "LDA": 8.7}, "what_explains_them_in_r²SCAN+rVV10": {"by_element": {"Ti": {"mean_bond_A": 1.945, "shortest_bond_A": 1.829, "coordination": 5.9, "largest_shift_A": 0.14, "mean_PBEsol_born_charge_along_a_b_c_e": [6.21, 6.65, 5.82]}, "V": {"mean_bond_A": 1.824, "shortest_bond_A": 1.645, "coordination": 4.5, "largest_shift_A": 0.28, "mean_PBEsol_born_charge_along_a_b_c_e": [5.13, 6.03, 4.96]}, "O": {"largest_shift_A": 0.06, "mean_PBEsol_born_charge_along_a_b_c_e": [-2.91, -3.44, -2.9]}, "N": {"largest_shift_A": 0.14, "mean_PBEsol_born_charge_along_a_b_c_e": [-4.93, -0.98, -2.19]}}, "framework's_bonds": {"ideal": 48, "lost": 0, "new": 0}, "valence_edge": {"over_the_mean_potential_at_the_oxygen_cores_eV": 122.89, "elements'_shares": {"O": 0.58, "N": 0.27, "V": 0.11, "Ti": 0.05}}, "conduction_edge": {"over_the_mean_potential_at_the_oxygen_cores_eV": 124.86, "elements'_shares": {"Ti": 0.75, "V": 0.18, "O": 0.05}}}, "changes": {"from": "anatase TiO₂, stress-free", "1000 over the mean static permittivity": {"r²SCAN+rVV10": 1.2, "PBEsol": 1.0, "LDA": 1.1, "methods_agree_on_the_sign": "yes"}, "the permittivity between fields of ±1 MV/cm along the most polarisable axis": {"r²SCAN+rVV10": -4.0, "PBEsol": -3.3, "LDA": -4.7, "methods_agree_on_the_sign": "yes"}, "the gap, in eV": {"r²SCAN+rVV10": -0.58, "PBEsol": -0.53, "LDA": -0.57, "HSE06": -0.67, "dielectric-dependent hybrid": -0.65, "methods_agree_on_the_sign": "yes"}}, "r²SCAN+rVV10_structure": {"cell_A": [[3.82, 3.756, 0.013], [3.82, -3.756, 0.013], [-0.032, 0.0, -9.422]], "fractional_positions": {"Ti": "0.9935 0.4935 0.5058; 0.5014 0.0014 0.4989; 0.2456 0.2496 0.2468; 0.9949 0.9887 0.9984; 0.7671 0.2671 0.7531; 0.7496 0.7456 0.2468; 0.4887 0.4949 0.9984", "V": "0.2835 0.7835 0.7437", "O": "0.9977 0.4977 0.2898; 0.9994 0.4994 0.7072; 0.0048 0.9965 0.7883; 0.4967 0.9967 0.2922; 0.2492 0.2433 0.0398; 0.2487 0.2507 0.4599; 0.9980 0.9962 0.2078; 0.2527 0.7527 0.5485; 0.2450 0.7450 0.9555; 0.4965 0.5048 0.7883; 0.7475 0.2475 0.5410; 0.7433 0.7492 0.0398; 0.7507 0.7487 0.4599; 0.7522 0.2522 0.9586; 0.4962 0.4980 0.2078", "N": "0.4972 0.9972 0.7236"}}, "run_times": ["a search with the learned potential PET-MAD (24 atoms): 92 s on 16 vCPUs (Intel Xeon).", "a search with the learned potential PET-MAD (24 atoms): 157 s on 32 vCPUs (Intel Xeon).", "PBEsol relaxation in VASP, 3 runs (24 atoms): 154 to 285 s each on 16 vCPUs (AMD EPYC, Intel Xeon).", "PBEsol forces on displaced atoms in VASP, 4 runs (24 atoms): 821 to 1,323 s each on 16 vCPUs (AMD EPYC, Intel Xeon).", "r²SCAN+rVV10 relaxation in VASP (24 atoms): 1,819 s on 16 vCPUs (AMD EPYC).", "PBEsol permittivity and Born charges by perturbation theory in VASP, 2 runs (24 atoms): 786 to 963 s each on 16 vCPUs (AMD EPYC).", "r²SCAN+rVV10 forces on displaced atoms in VASP, 2 runs (24 atoms): 1,181 to 1,913 s each on 16 vCPUs (AMD EPYC).", "r²SCAN+rVV10 relaxation under constant forces in VASP, 2 runs (24 atoms): 754 to 1,061 s each on 16 vCPUs (AMD EPYC, Intel Xeon).", "r²SCAN+rVV10 levels on a fine mesh in VASP (24 atoms): 506 s on 16 vCPUs (Intel Xeon).", "PBEsol relaxation under constant forces in VASP, 2 runs (24 atoms): 252 to 300 s each on 16 vCPUs (AMD EPYC).", "PBEsol levels on a fine mesh in VASP, 2 runs (24 atoms): 335 to 567 s each on 16 vCPUs (AMD EPYC).", "LDA relaxation in VASP (24 atoms): 261 s on 16 vCPUs (AMD EPYC).", "LDA forces on displaced atoms in VASP, 2 runs (24 atoms): 316 to 786 s each on 16 vCPUs (AMD EPYC, Intel Xeon).", "LDA permittivity and Born charges by perturbation theory in VASP (24 atoms): 751 s on 16 vCPUs (AMD EPYC).", "LDA relaxation under constant forces in VASP, 2 runs (24 atoms): 140 to 177 s each on 16 vCPUs (AMD EPYC).", "LDA levels on a fine mesh in VASP (24 atoms): 344 s on 16 vCPUs (AMD EPYC).", "HSE06 single point in VASP (24 atoms): 571 s on 32 vCPUs (AMD EPYC).", "dielectric-dependent hybrid single point in VASP (24 atoms): 459 s on 32 vCPUs (Intel Xeon)."]}